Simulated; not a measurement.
{"formula": "Hf6MnGa2", "space_group": "P-62m", "property": "magnetic moments under pressure", "method": {"name": "r²SCAN, from cells of slightly less and more volume with the shape and atoms relaxed, at 0 K", "program": "dft", "known_error": "In our tests of r²SCAN on three strongly magnetic metals, the net moment's fall with pressure was within 12% of the measured one in two of them, but three times too small in YFe₂, and in 29 crystals whose d ln m/d ln V was 1 or more, another meta-GGA found no magnetic order in half, and typically differed by a factor of two in the rest."}, "notes": ["The values leave out spin–orbit coupling.", "The remaining notes are on the crystal's structure and ground state.", "r²SCAN can give a metal moments that are too large, or that the real one lacks, and can choose the wrong order."], "caution": "The crystal's structure or ground state is in some doubt; see the notes after the results.", "values": {"log_moment_slope_with_log_volume": 4.09, "hydrostatic_bulk_modulus_GPa": 109}, "structure": {"cell": {"a": 7.688, "c": 3.425}, "sites": [["Hf", "3f", 0.3935, 0, 0], ["Hf", "3g", 0.7421, 0, 0.5], ["Mn", "1a", 0, 0, 0], ["Ga", "2d", "1/3", "2/3", 0.5]], "relaxed_in": "r²SCAN", "starting_structure": "a calculated one from the Alexandria database"}, "ground_state": {"method": "r²SCAN", "program": "dft", "energy_above_hull_meV_per_atom": 51, "magnetic_order": "antiferromagnetic", "kind_of_order_is_decided_in_this_method": false}, "notes_on_the_results": {"notes": ["With 2% less and more volume (steps of 0.02 in ln V), and the shape and atoms relaxed, in the same magnetic order, the pressure changes by +2.25 and −2.13 GPa, which is a bulk modulus of 109 GPa. Each 1% of volume changes a by 0.26% and c by 0.49%.", "The integral of the spin density's size, which is 0.51 μB per atom, changes by −8.77% when squeezed and by +7.57% when stretched, so d ln m/d ln V is 4.09.", "The remaining notes are on the crystal's structure and ground state.", "The magnetic order is undecided, since the lowest states are too close to rank with confidence.", "Against the structure on which the magnetic orders were first compared, the lowest one's relaxation shifts atoms by up to 0.05 Å."]}, "run_times": {"this_property": ["r²SCAN relaxation in a fixed cell, 8 runs (18 atoms, 256 k-points, spin-polarised): from 2.1 min (3 steps) to 7.7 min (4 steps) on 16 vCPUs, summing to 33 min."]}}